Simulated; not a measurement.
{"formula": "BaIr2O6", "space_group": "P-31m", "property": "vacancy", "of": {"defect": "Ir vacancy", "charge": 0}, "method": {"name": "r²SCAN supercell, relaxed in a fixed cell", "program": "dft", "known_error": "In 25 pure metals the vacancy's energy was 0.3 eV from the measured one on average and up to 1.1 eV off; no alloy or metallic compound was checked, and of magnetic compounds only two oxides, whose O vacancies were 0.3 and 0.9 eV too high."}, "notes": ["It is in an antiferromagnetic supercell of 72 atoms that repeats every 10.6 Å.", "In the compound the chemical potential of Ir is at most its element's, and wherever it is lower, the vacancy costs less by as much.", "The values leave out spin–orbit coupling.", "The remaining notes are on the crystal's structure and ground state.", "Without a U, r²SCAN can turn an insulating oxide or halide with moments into a metal.", "r²SCAN can give a metal moments that are too large, or that the real one lacks, and can choose the wrong order."], "caution": "The crystal's structure or ground state is in some doubt; see the notes after the results.", "values": {"formation_energy_with_its_atom_put_in_its_element_eV": 3.82, "the_same_with_no_atom_moved_eV": 7.56, "element_as": "fcc Ir (space group Fm-3m)", "change_of_net_moment_muB": 3.1}, "structure": {"cell": {"a": 5.315, "c": 5.555}, "sites": [["Ba", "1a", 0, 0, 0], ["Ir", "2d", "1/3", "2/3", 0.5], ["O", "6k", 0.3949, 0, 0.3065]], "relaxed_in": "r²SCAN", "starting_structure": "a calculated one from the Open Quantum Materials Database"}, "ground_state": {"method": "r²SCAN", "program": "dft", "energy_above_hull_meV_per_atom": 21, "magnetic_order": "antiferromagnetic"}, "notes_on_the_results": {"notes": ["Relaxing moves the nearest atoms: 6 O by 0.29 Å outwards.", "A learned potential (PET-OMat) gave DFT its first guess, and found no other low minimum by pushing the atoms around this vacancy. From the undistorted crystal, DFT reached the same energy.", "The remaining notes are on the crystal's structure and ground state.", "Spin–orbit coupling takes the ground state's density of states at the Fermi level from 0.10 to 0.03 per eV per atom.", "The moments vanish in a run with spin–orbit coupling, so the magnetic order that is given may exist only without it."]}, "run_times": {"this_property": ["The learned potential PET-OMat, relaxations of a supercell with a vacancy (71 atoms, 1 defect position): 2.1 min on 16 vCPUs (AMD EPYC).", "r²SCAN relaxation in a fixed cell, 3 runs (3×3×3 k-mesh, spin-polarised): from 2.3 min (72 atoms, 6 steps) to 2.5 min (71 atoms, 8 steps) on 16 vCPUs (AMD EPYC), summing to 7.2 min.", "r²SCAN single point, 3 runs (spin-polarised): from 25 s (18 atoms, 600 k-points) to 3.2 min (71 atoms, 150 k-points) on 16 vCPUs (AMD EPYC), summing to 4.7 min.", "r²SCAN single point (18 atoms, 108 k-points, spin-polarised): 18 s on 4 vCPUs (AMD EPYC).", "Together these used 3.8 vCPU-hours.", "Its runs, timed or not, include those on the perfect crystal, but not any shared ones behind its element's energy."]}}